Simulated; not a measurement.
{"formula": "K7NbAs4", "space_group": "Pmn2_1", "property": "band gap", "method": {"name": "HSE06, without phonons or spin–orbit coupling, but for the values that name the coupling", "program": "dft", "known_error": "In our tests on 150 semiconductors to which it gave 1 to 4 eV, HSE06 missed the measured gap by 0.3 eV on average, and was up to about 1 eV too narrow in ionic ones."}, "notes": ["HSE06's band edges were sought on its k-mesh, at points where the ground state's bands lie at or near their edges, and where its own levels pointed to a narrower gap. So a place that symmetry doesn't fix is usually taken from those bands, and is only rough.", "Coordinates of k are in the reciprocal axes of the conventional cell."], "structure": {"cell": {"a": 10.135, "b": 9.12, "c": 8.222}, "sites": [["K", "2a", 0, 0.0404, 0], ["K", "2a", 0, 0.3418, 0.2053], ["K", "2a", 0, 0.9109, 0.4727], ["K", "4b", 0.2093, 0.5348, 0.4921], ["K", "4b", 0.2149, 0.1667, 0.6628], ["Nb", "2a", 0, 0.6779, 0.8679], ["As", "2a", 0, 0.4127, 0.7889], ["As", "2a", 0, 0.685, 0.1696], ["As", "4b", 0.2057, 0.811, 0.772]], "relaxed_in": "r²SCAN+rVV10", "starting_structure": "a measured one from the Crystallography Open Database"}, "values": {"band_gap_eV": 1.91, "gap_type": "indirect, but nearly direct", "valence_top_at": "Γ", "conduction_bottom_at": "near k = (0, 0.5, 0.33)", "least_direct_gap_eV": 1.93, "least_direct_gap_at": "near k = (0, 0.5, 0.33)", "band_gap_with_spin_orbit_eV": 1.89}, "measured": ["Measured: band gap 1.8 eV."], "ground_state": {"method": "r²SCAN+rVV10", "program": "dft", "energy_above_hull_meV_per_atom": 0, "band_gap_eV": 1.58, "magnetic_order": "none"}, "notes_on_the_results": {"notes": ["The gap with spin–orbit coupling is HSE06's, less the 0.02 eV that the coupling takes from the gap in r²SCAN on this structure."]}, "run_times": {"this_property": ["HSE06 single point with band energies (24 atoms, 3×3×3 k-mesh, bands at 8 k-points): 46 s on 32 vCPUs (AMD EPYC).", "r²SCAN single point (24 atoms, 3×3×3 k-mesh): 28 s on 4 vCPUs (AMD EPYC).", "r²SCAN single point (24 atoms, 54 k-points): 19 s on 16 vCPUs (AMD EPYC).", "r²SCAN single point with band energies, 3 runs (24 atoms, 3×3×3 k-mesh): from 18 s (bands at 10 k-points) to 39 s (bands at 47 k-points) on 16 vCPUs (AMD EPYC), summing to 84 s.", "r²SCAN+SOC single point with band energies (24 atoms, 3×3×3 k-mesh, with a search for the band edges over many further k-points): 3.8 min on 16 vCPUs (AMD EPYC).", "Together these used 1.9 vCPU-hours.", "Of these, the runs added for a study of the band edges with spin–orbit coupling (methods run: r²SCAN, r²SCAN+SOC) used 90 vCPU-minutes.", "A calculation may also rest on runs that weren't added for it."]}}